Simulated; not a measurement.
{"formula": "Sc3MgAg2", "space_group": "P4/mmm", "property": "orbital make-up of the electronic states", "method": {"name": "r²SCAN, with Löwdin's projections of the states", "program": "our DFT code", "known_error": "In our tests on 61 crystals, our DFT code and VASP agreed within 0.05 eV on a centre and 1 point on a share nine times in ten, but another choice of orbitals often changes a share by 10 to 60% of itself, and typically moves a centre by 0.1 eV, or by 0.3 for an early metal's d and 0.7 for a metal's p."}, "notes": ["Our DFT code projects the states on free atoms' orbitals, made orthogonal by Löwdin's method, and our own script averages over energy, so counts and shares are approximate.", "A shell's centre is the mean energy of the middle 80% of its filled states, over all its element's atoms, and its marks are the means around their 10% and 90% points. Its count includes its share of the bonds, so a formally empty shell has one too.", "Energies are from the Fermi level, and states are counted down to −12 eV, or −17 for Sc 3d. A shell may have gaps between its marks, so its centre is a mean and needn't be a level. Weight in a distant band can pull a mark far out, and the centre too.", "Densities of states are of both spins, and are converged to about 5%, except beside narrow peaks and in dips. Those at the Fermi level are averaged over about 0.1 eV, so beside a steep edge they take in its tail.", "The rest of the states lies in shells that aren't named, such as most elements' outer s, or in no orbital, as between the atoms. Most metals' empty p shells aren't projected on, so their neighbours' counts and shares take in part of that weight.", "The d shell of Sc is wide enough to take in part of the neighbours' states, so its weight in the filled states and at the Fermi level can be too high."], "values": {"filled_shells": {"Sc 3d": {"electrons_per_atom": 1.9, "centre_eV": -1.4, "lower_mark_eV": -4.6, "upper_mark_eV": -0.2}, "Ag 4d": {"electrons_per_atom": 9.7, "centre_eV": -5.33, "lower_mark_eV": -5.7, "upper_mark_eV": -4.7}}, "states_at_the_fermi_level_per_eV_per_atom": 0.8, "mean_states_per_eV_per_atom_in_ranges_from_the_fermi_level": {"−1.5 to 0 eV": 0.66, "−0.3 to 0 eV": 0.79, "0 to 0.3 eV": 0.91, "0 to 1.5 eV": 1.21}, "shares_at_the_fermi_level_percent": {"Sc 3d": 70, "Ag 4d": 3, "the rest": 27}, "states_at_the_fermi_level_per_eV_per_atom_of_its_element": {"Sc 3d": 1.13, "Ag 4d": 0.072}}, "structure": {"cell": {"a": 3.445, "c": 10.655}, "sites": [["Sc", "1a", 0, 0, 0], ["Sc", "2g", 0, 0, 0.3156], ["Mg", "1d", 0.5, 0.5, 0.5], ["Ag", "2h", 0.5, 0.5, 0.1643]], "relaxed_in": "r²SCAN", "starting_structure": "a calculated one from the Alexandria database"}, "ground_state": {"method": "r²SCAN", "program": "our DFT code", "energy_above_hull_meV_per_atom": 10, "magnetic_order": "none"}, "notes_on_the_results": {"notes": ["Within 1.5 eV of the Fermi level the density of states, per eV and atom and averaged over about 0.1 eV, is highest (1.90) at +0.50 eV. It stays above half of that from +0.18 to +0.62 eV. Within 1.5 eV of the Fermi level it is lowest (0.33) at the lower end of that range."]}, "run_times": {"this_property": ["Our DFT code, r²SCAN single point with density of states (6 atoms, 400 k-points, 2,527-point k-mesh for the density of states): 29 s on 4 vCPUs (AMD EPYC)."]}}